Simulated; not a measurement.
{"formula": "ZrCu3Zn2", "space_group": "P6_3/mmc", "property": "optical response and colour of a metal", "method": {"name": "r²SCAN", "program": "dft", "known_error": "In our tests on 21 metals, its reflectance near 633 nm missed the measured one by 4 percentage points in the median, but by 19 to 28 in copper, TiN and AuAl₂, and in an earlier test by 38 in VN."}, "notes": ["The spectrum is that of independent particles, without local fields or spin–orbit coupling. The free electrons' damping isn't calculated, but taken as 0.1 eV. The transitions between bands are smeared by 0.1 eV, and their lifetimes, which would smooth peaks and dips, are left out.", "A reflectance is a flat surface's at normal incidence, and the colour is that of its mirror reflection in daylight. They and ε are means over polarisations. The film is free-standing and has that mean ε, and the sunlight is AM1.5G. The sphere is far smaller than the wavelength, and a value for a range is a mean over photon energy. The dip is the lowest clear local minimum from 390 to 750 nm, and its place is only rough.", "r²SCAN puts the filled d bands of Cu too high, so any transitions from them begin too low, in a true metal by some tenths of an eV.", "The lowest plasmon is taken as the first energy at which ε₁ rises through zero with an ε₂ under 2, or under 5 if that zero is sharp. The strongest peak of energy loss can lie far higher. Over 8 eV ε₁ often grazes zero, so the plasmon can be many eV wide, and another zero could have counted. Its energy hasn't been tested against measurement."], "structure": {"cell": {"a": 4.134, "c": 11.541}, "sites": [["Zr", "2b", 0, 0, 0.25], ["Cu", "2a", 0, 0, 0], ["Cu", "4f", "1/3", "2/3", 0.137], ["Zn", "4f", "1/3", "2/3", 0.5802]], "relaxed_in": "r²SCAN", "starting_structure": "a calculated one from the Alexandria database"}, "values": {"unscreened_plasma_energy_of_free_electrons_eV": 4.15, "least_unscreened_plasma_energy_over_polarisations_eV": 3.81, "polarisation_of_plasmon_and_onset": "across c", "lowest_plasmon_eV": 14.03, "interband_onset_eV": null, "reflectance_percent": {"450 nm": 46, "550 nm": 54, "633 nm": 61, "650 nm": 62}, "permittivity_at_633_nm": {"ε1": -8.9, "ε2": 17}, "dip_in_reflectance": {"wavelength_nm": 400, "reflectance_percent": 43}, "interband_ε2": {"0.5 eV": 70, "0.75 eV": 40, "1 eV": 40, "1.25 eV": 40, "1.5 eV": 32, "2 eV": 16, "3 eV": 12, "5 eV": 7.7}, "plasmonic_quality_−ε1/ε2_at_633_nm": 0.52, "colour_CIELAB": {"L*": 79, "a*": 4, "b*": 9, "C*": 10}, "sunlight_absorbed_by_an_opaque_piece_percent": 38, "daylight_through_a_10_nm_film_percent": 33, "width_of_hyperbolic_range_eV": 0.0, "absorption_of_a_small_sphere_in_water_um2_per_um3": {"400 to 700 nm": 19, "700 to 1350 nm": 4.5}, "mean_interband_ε2_from_800_to_2500_nm": 42}, "ground_state": {"method": "r²SCAN", "program": "dft", "energy_above_hull_meV_per_atom": 38, "magnetic_order": "none"}, "notes_on_the_results": {"notes": ["The free electrons' plasma energy is 4.15 eV (4.3 across c and 3.8 along c). The plasmon is given for light polarised across c, where the crystal conducts best. That polarisation's ε₁ first rises through zero at 2.37 eV, but with an ε₂ of 9.2 that is too damped to count as a plasmon. The lowest zero that is sharp, or has little loss, is the plasmon at 14.03 eV.", "Up to 8 eV, the mean ε₂ of the transitions between bands has a local peak of 13 at 3.6 eV. For light polarised across c, the ε₂ of the transitions between bands is already over 1 at 0.3 eV, the lowest energy that is looked at, so no onset is given. A clear window, in which it stays under 1 just above the plasmon, is looked for only where the plasmon lies under 5 eV.", "At 633 nm, by axis, ε is −5.0 + 13i across c and −17 + 25i along c. Depending on the polarisation, it reflects 56% across c and 71% along c, a contrast of 16 points by the unrounded values.", "The absorption of a small sphere of it in water has no strong, clear peak between 0.5 and 5 eV, but rises to 57 μm² per μm³ by 5 eV. The sphere's plasmon needs ε₁ near −3.5 and a small ε₂.", "From 2.38 eV to 4.10 eV, ε₁ is negative for one polarisation and positive for another, and that is the widest of several such stretches. But to count as hyperbolic it has to be larger in size than ε₂ in both, and no such range is 0.05 eV wide. Within that stretch it comes nearest at 2.64 eV, where ε is 4.0 + 11i across c and −7.3 + 10i along c."]}, "run_times": {"this_property": ["r²SCAN single point with independent-particle optics (12 atoms, 484 k-points, 158 bands, k·p interpolation between the k-points): 3.2 min on 4 vCPUs (Intel Xeon)."]}}